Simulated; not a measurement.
{"material": "amorphous Al₂O₃", "defect": "interstitial Ag", "method": "These results are calculated by density functional theory, in the hybrid HSE06 unless a key names another functional. The film is modelled by 6 periodic cells, with no surface, which were chosen from 8 for a low energy and a wide gap. First the learned potential PET-MAD-S 1.6 quenched them from the melt at about 60 K/ps, with springs to keep hot anions from pairing. r²SCAN then aged each by keeping whichever of over 100 local disturbances lowered it, and r²SCAN+rVV10 relaxed it to zero stress. Plain r²SCAN then relaxed its atoms once more. Each site is a random hollow of a cell. The film only relaxes about the defect, and isn't melted or annealed with it, so an impurity that was there during growth may be bonded otherwise. The search can move the defect by a bond or more, and to another place at each charge. Our plane-wave PAW DFT code relaxed each charge at fixed volume and spin, first in r²SCAN (500 eV) from distorted starts and from the neighbouring charges' structures, and then in HSE06 (450 eV) from the best of those, at the k-point (¼, ¼, ¼), with Γ too for the band edges. Spin–orbit coupling and zero-point motion are left out. Charged cells have Kumagai and Oba's correction, and vertical levels that of Gake et al., both in our own code, with the film's dielectric constants from perturbation theory in r²SCAN, at Γ in one to three of its cells.", "known_error": "In our tests, mostly on vacancies, H and main-group guests in oxides and nitrides, a site's thermodynamic level in HSE06 moved by 0.05 eV in VASP at the same structures (root mean square), by 0.2 in a cell four times as large, and by 0.2 with 60% more starts, which moved a mean of six sites by 0.1. Most hardly moved, and a few by 1 eV or more. Those starts moved HSE06's vertical levels by 0.4 eV, and formation energies in both HSE06 and r²SCAN by 0.2, apart from two sites in Si₃N₄. Where we compared them, HSE06's gaps of such cells lay from about 1.5 eV under measured ones (SiO₂ and AlN) to about 1 over (Nb₂O₅), so whether a level near an edge is in a real film's gap isn't settled.", "check_against_measurements": "In HSE06, eleven vertical levels in amorphous oxides were 0.9 eV from measured absorption, photoemission and detrapping energies (root mean square), which misses our bar of 0.6, though an absorption also has the attraction that these leave out. The error in a change was 1.2 eV, against 2.1 for predicting none. HSE06's thermodynamic levels in two silicate glasses failed against redox potentials in melts: under 80% of pairs were in order, and changes were worse than predicting none. A melt compensates each charge and these cells don't, and the errors follow the defect's charge, by about 1 eV for each unit.", "definitions": "A level is the Fermi level at which two relaxed charges are equal in energy, whatever barrier lies between them. A vertical level keeps the atoms of its first charge, and has no attraction between electron and hole. Each method's edges are its own highest filled and lowest empty levels of the same cell with nothing added. They can be tail states, and they and the film's own traps can lie on the miscoordinated atoms that a fast quench leaves. U is the level at which a charge gains an electron less that at which it loses one. It is given only at sites where every carrier is on or beside the defect, and the spin on the Ag changes in both steps with no bond between anions made or broken, so its mean needn't be the difference of the mean levels. A carrier counts as spread if under about half of it lies in a sphere of 15 atoms' volume. So small a cell can't hold a shallow, hydrogen-like state. A state with no unpaired electron is spin-restricted. Each method has its own state of each charge, which is the lowest that it found, except that one with a spread carrier has to be 0.7 eV lower to count, and one with a carrier trapped elsewhere 0.5 eV. Charges that weren't tried can be lower, as the film itself can trap further carriers. A bond is any contact within 0.45 Å of the covalent radii's sum that no third atom bridges at over 80°. Formation energies have the Fermi level at the method's own valence edge, and exchange atoms with fcc Ag. They leave out what the glass itself gained, where undoing the defect shows a gain. If the Ag held all the change, its formal valence would be the charge. An atom's spin or share is that in its Voronoi cell.", "charges_tried": ["+3", "+2", "+1", "0", "−1"], "site": "6 of 6", "place_angstrom": [4.86, 5.63, 6.68], "the_host_cells_atoms_by_number_of_bonds_in_r2scan": {"Al": {"4": 23, "5": 18, "6": 3}, "O": {"2": 2, "3": 60, "4": 4}}, "structure_before_relaxing_made_from_the_r2scan_host": {"lattice_angstrom": [[10.379, -0.126, -0.168], [-0.122, 10.994, 0.298], [-0.164, 0.294, 10.325]], "positions_angstrom": {"Al1": [9.37, 5.5, 9.98], "Al2": [4.65, 4.14, 8.92], "Al3": [6.24, 9.67, 0.53], "Al4": [5.31, 1.0, 8.33], "Al5": [2.15, 4.43, 6.67], "Al6": [9.16, 10.41, 7.39], "Al7": [10.15, 7.38, 1.06], "Al8": [6.72, 7.25, 6.27], "Al9": [5.57, 5.66, 3.26], "Al10": [0.75, 8.6, 6.04], "Al11": [1.83, 10.7, 7.97], "Al12": [3.55, 9.36, 9.43], "Al13": [1.16, 7.33, 8.89], "Al14": [2.05, 1.73, 5.33], "Al15": [7.47, 1.43, 6.8], "Al16": [10.28, 11.08, 3.56], "Al17": [8.65, 8.2, 3.78], "Al18": [3.04, 5.98, 4.01], "Al19": [3.95, 3.55, 1.84], "Al20": [4.0, 6.62, 7.93], "Al21": [2.92, 0.42, 2.65], "Al22": [7.67, 2.97, 0.29], "Al23": [0.22, 1.63, 0.87], "Al24": [8.01, 4.48, 5.14], "Al25": [8.55, 0.62, 9.44], "Al26": [1.61, 8.7, 3.57], "Al27": [1.1, 4.72, 2.21], "Al28": [7.91, 8.29, 9.04], "Al29": [9.87, 2.8, 3.22], "Al30": [7.86, 5.78, 2.03], "Al31": [0.35, 6.05, 4.68], "Al32": [4.38, 8.55, 2.34], "Al33": [7.7, 0.39, 2.15], "Al34": [0.78, 10.07, 10.88], "Al35": [10.03, 5.36, 7.37], "Al36": [4.69, 3.72, 5.64], "Al37": [6.99, 10.04, 4.84], "Al38": [2.98, 2.4, 10.17], "Al39": [3.97, 9.02, 6.15], "Al40": [5.11, 0.81, 4.88], "Al41": [5.52, 6.89, 0.17], "Al42": [7.06, 4.31, 7.69], "Al43": [6.58, 2.65, 3.2], "Al44": [0.52, 2.28, 8.1], "O45": [4.55, 5.19, 4.71], "O46": [7.18, 8.22, 4.81], "O47": [6.41, 8.48, 9.95], "O48": [0.77, 9.97, 4.61], "O49": [6.97, 5.53, 6.29], "O50": [1.69, 1.3, 7.05], "O51": [0.57, 3.09, 1.83], "O52": [8.92, 2.34, 10.09], "O53": [8.6, 4.95, 8.4], "O54": [5.81, 9.51, 2.21], "O55": [10.44, 4.52, 3.46], "O56": [5.61, 1.06, 6.58], "O57": [8.2, 3.13, 3.87], "O58": [7.76, 3.13, 6.46], "O59": [5.17, 9.98, 5.28], "O60": [2.89, 7.78, 8.69], "O61": [2.81, 4.63, 2.67], "O62": [3.76, 3.77, 0.11], "O63": [8.71, 7.18, 10.12], "O64": [7.9, 10.87, 6.22], "O65": [0.64, 3.85, 7.33], "O66": [8.39, 4.48, 0.94], "O67": [7.63, 10.67, 0.83], "O68": [3.2, 5.08, 7.87], "O69": [5.5, 3.97, 2.48], "O70": [1.29, 2.3, 9.73], "O71": [0.74, 8.18, -0.24], "O72": [4.92, 7.58, 6.72], "O73": [1.93, 5.6, 5.42], "O74": [5.42, 2.56, 4.56], "O75": [4.33, 7.06, 3.25], "O76": [9.32, 1.2, 2.35], "O77": [6.41, 3.8, 9.38], "O78": [3.05, 9.62, 2.83], "O79": [6.94, 1.99, 1.59], "O80": [3.31, 0.85, 4.36], "O81": [7.06, 1.18, 8.53], "O82": [4.19, 8.06, 0.6], "O83": [9.46, 1.14, 7.66], "O84": [2.98, 3.16, 5.77], "O85": [8.5, 10.0, 3.59], "O86": [2.47, 8.45, 5.41], "O87": [6.21, 6.28, 1.62], "O88": [0.34, 5.85, 1.19], "O89": [2.14, 10.47, 9.74], "O90": [10.05, 7.63, 4.68], "O91": [1.61, 6.89, 3.4], "O92": [10.93, 8.78, 1.91], "O93": [3.58, 1.74, 1.61], "O94": [5.32, 3.91, 7.24], "O95": [10.02, 11.2, 10.48], "O96": [4.12, 2.17, 8.88], "O97": [3.39, 10.0, 7.56], "O98": [0.5, 5.73, 9.14], "O99": [4.87, 10.58, 9.69], "O100": [1.16, 11.48, 2.37], "O101": [6.63, 0.63, 3.67], "O102": [5.1, 6.08, 9.18], "O103": [7.79, 7.94, 7.4], "O104": [0.53, 7.24, 7.24], "O105": [0.4, 9.88, 7.29], "O106": [7.31, 5.49, 3.72], "O107": [0.53, 1.77, 4.43], "O108": [8.49, 9.93, 8.92], "O109": [8.81, 7.24, 2.33], "O110": [9.52, 5.26, 5.68], "Ag111": [4.86, 5.63, 6.68]}}, "gap_in_hse06_ev": 5.28, "gap_in_r2scan_ev": 4.16, "levels": [{"charges": "+3/+2", "above_valence_edge_in_hse06_ev": -0.03, "below_conduction_edge_in_hse06_ev": 5.3, "above_valence_edge_in_r2scan_ev": -0.73, "notes_on_hse06": ["Here it lies below the valence edge, so charge +3 is at best metastable."]}, {"charges": "+2/+1", "above_valence_edge_in_hse06_ev": 0.36, "below_conduction_edge_in_hse06_ev": 4.92, "above_valence_edge_in_r2scan_ev": -0.26}, {"charges": "+1/0", "above_valence_edge_in_hse06_ev": 4.8, "below_conduction_edge_in_hse06_ev": 0.47, "above_valence_edge_in_r2scan_ev": 3.79}, {"charges": "0/−1", "above_valence_edge_in_hse06_ev": 4.11, "below_conduction_edge_in_hse06_ev": 1.17, "above_valence_edge_in_r2scan_ev": 3.32}, {"charges": "+1/−1", "above_valence_edge_in_hse06_ev": 4.46, "below_conduction_edge_in_hse06_ev": 0.82, "above_valence_edge_in_r2scan_ev": 3.55}], "vertical_levels": [{"from_charge": "+3", "to_charge": "+2", "above_valence_edge_in_hse06_ev": 0.88, "below_conduction_edge_in_hse06_ev": 4.39}, {"from_charge": "+2", "to_charge": "+1", "above_valence_edge_in_hse06_ev": 1.69, "below_conduction_edge_in_hse06_ev": 3.58}, {"from_charge": "+1", "to_charge": "+2", "above_valence_edge_in_hse06_ev": -0.76, "below_conduction_edge_in_hse06_ev": 6.04, "notes_on_hse06": ["Here it lies within the valence band."]}, {"from_charge": "0", "to_charge": "+1", "above_valence_edge_in_hse06_ev": 2.61, "below_conduction_edge_in_hse06_ev": 2.67}, {"from_charge": "0", "to_charge": "−1", "above_valence_edge_in_hse06_ev": 5.4, "below_conduction_edge_in_hse06_ev": -0.12, "notes_on_hse06": ["Here it lies within the conduction band."]}, {"from_charge": "−1", "to_charge": "0", "above_valence_edge_in_hse06_ev": 2.7, "below_conduction_edge_in_hse06_ev": 2.58}], "u_by_charge_in_hse06_ev": {"+2": 0.38, "+1": 4.45, "0": -0.69}, "states_in_hse06": [{"charge": "+3", "unpaired_electrons": 0, "carriers": "on or beside the defect", "formation_energy_in_r2scan_ev": 1.92, "correction_included_in_hse06_ev": 2.77, "bonds_of_the_added_Ag": "O at 1.87, O at 1.91, O at 2.01 Å", "other_minima": [{"uncorrected_energy_over_this_in_hse06_ev": 0.23, "unpaired_electrons": 0}, {"uncorrected_energy_over_this_in_hse06_ev": 0.5, "unpaired_electrons": 2, "carriers": "some trapped elsewhere in the film"}], "unpaired_electrons_tried_in_either_method": [0, 2], "starts": {"HSE06": 3, "r²SCAN": 23}, "largest_force_ev_per_angstrom": 0.032, "relaxed_positions_of_atoms_that_moved_over_0.15_angstrom": {"Al1": [9.33, 5.32, 10.06], "Al2": [4.64, 4.24, 9.05], "Al3": [6.19, 9.63, 0.37], "Al6": [8.96, 9.82, 7.24], "Al7": [10.27, 7.25, 1.06], "Al8": [8.45, 7.05, 5.97], "Al9": [5.74, 5.73, 3.23], "Al10": [0.9, 8.61, 5.9], "Al11": [1.73, 10.56, 7.88], "Al13": [0.9, 7.46, 8.8], "Al15": [8.09, 1.43, 6.72], "Al16": [10.17, 11.1, 3.45], "Al17": [9.06, 8.49, 3.73], "Al20": [3.43, 6.62, 8.26], "Al22": [7.63, 2.93, 0.52], "Al26": [1.79, 8.74, 3.35], "Al28": [8.3, 8.31, 9.25], "Al30": [8.02, 5.93, 1.95], "Al31": [0.48, 5.99, 4.75], "Al32": [4.58, 8.64, 2.34], "Al33": [7.45, 0.24, 2.04], "Al34": [0.64, 10.06, 10.73], "Al35": [9.85, 4.75, 7.49], "Al36": [4.73, 2.98, 6.09], "Al38": [2.96, 2.53, 10.25], "Al41": [5.71, 6.92, 0.09], "Al42": [7.1, 3.54, 8.05], "Al44": [0.68, 2.12, 8.15], "O45": [4.81, 5.33, 4.85], "O46": [7.66, 8.32, 4.94], "O47": [6.62, 8.46, 9.82], "O48": [0.31, 9.57, 4.17], "O49": [7.32, 5.68, 6.23], "O53": [8.52, 4.49, 8.58], "O54": [5.99, 9.64, 2.17], "O56": [4.9, 1.22, 6.58], "O59": [5.24, 9.87, 5.42], "O60": [2.59, 7.73, 9.32], "O62": [3.74, 3.89, 0.24], "O63": [8.55, 6.91, 10.39], "O65": [0.71, 3.68, 7.33], "O66": [8.48, 4.38, 1.14], "O67": [7.44, 10.82, 0.6], "O68": [3.13, 4.93, 8.03], "O71": [0.07, 8.28, -0.49], "O72": [4.04, 7.41, 6.79], "O77": [6.3, 3.77, 9.66], "O78": [3.21, 9.71, 2.7], "O79": [6.8, 1.92, 1.68], "O81": [7.0, 1.55, 8.19], "O82": [4.53, 8.25, 0.57], "O85": [8.4, 10.12, 3.42], "O86": [2.46, 8.89, 5.1], "O88": [0.51, 5.75, 1.07], "O89": [1.98, 10.39, 9.65], "O90": [9.95, 7.43, 4.99], "O91": [1.61, 6.93, 3.55], "O92": [11.37, 8.54, 1.57], "O94": [5.47, 3.93, 7.35], "O96": [4.11, 2.3, 8.97], "O97": [3.25, 9.76, 7.61], "O98": [0.15, 5.89, 8.91], "O99": [4.84, 10.62, 9.54], "O102": [4.97, 6.19, 9.12], "O103": [8.59, 8.0, 7.46], "O104": [1.27, 7.45, 7.14], "O105": [0.31, 9.9, 7.02], "O106": [7.48, 5.56, 3.69], "O108": [8.33, 10.06, 8.82], "O109": [9.09, 7.33, 2.41], "O110": [9.54, 5.28, 5.84], "Ag111": [5.58, 6.37, 6.38]}}, {"charge": "+2", "unpaired_electrons": 1, "carriers": "on or beside the defect", "lowest_of_the_charges_tried_at_fermi_levels": "below 0.36 eV", "formation_energy_in_r2scan_ev": 1.19, "correction_included_in_hse06_ev": 1.49, "bonds_of_the_added_Ag": "O at 2.09, O at 2.11, O at 2.26, O at 2.33, O at 2.47 Å", "atoms_with_most_spin": [{"atom": "Ag111", "spin": 0.46}, {"atom": "O49", "spin": 0.31, "from_the_added_atom_angstrom": 2.1, "bonds": "Al at 1.82, Al at 2.02, Ag at 2.09, Al at 2.09 Å"}], "unpaired_electrons_tried_in_either_method": [1], "starts": {"HSE06": 2, "r²SCAN": 16}, "largest_force_ev_per_angstrom": 0.032, "relaxed_positions_of_atoms_that_moved_over_0.15_angstrom": {"Al6": [9.04, 10.15, 7.38], "Al8": [8.44, 7.08, 6.04], "Al9": [5.59, 5.55, 3.13], "Al10": [0.79, 8.48, 6.14], "Al17": [9.06, 8.52, 3.73], "Al20": [3.81, 6.62, 8.09], "Al28": [8.05, 8.29, 9.11], "Al35": [10.12, 5.19, 7.5], "O46": [7.6, 8.28, 4.88], "O48": [0.3, 9.65, 4.32], "O49": [7.19, 5.8, 6.36], "O60": [2.76, 7.79, 8.91], "O63": [8.58, 7.09, 10.29], "O71": [0.43, 8.22, -0.37], "O72": [4.42, 7.59, 6.82], "O85": [8.41, 10.16, 3.48], "O86": [2.36, 8.72, 5.34], "O90": [9.92, 7.46, 4.97], "O91": [1.58, 6.92, 3.55], "O92": [11.16, 8.68, 1.77], "O94": [5.35, 4.12, 7.2], "O103": [8.52, 8.14, 7.41], "O104": [0.68, 7.08, 7.27], "O109": [8.96, 7.32, 2.44], "Ag111": [5.8, 6.99, 5.34]}}, {"charge": "+1", "unpaired_electrons": 0, "carriers": "on or beside the defect", "lowest_of_the_charges_tried_at_fermi_levels": "above 0.36 eV and below 4.46 eV", "formation_energy_in_r2scan_ev": 0.93, "correction_included_in_hse06_ev": 0.51, "bonds_of_the_added_Ag": "O at 2.13, O at 2.31, O at 2.37, O at 2.37, O at 2.53 Å", "unpaired_electrons_tried_in_either_method": [0, 2], "starts": {"HSE06": 2, "r²SCAN": 19}, "largest_force_ev_per_angstrom": 0.028, "relaxed_positions_of_atoms_that_moved_over_0.15_angstrom": {"Al6": [9.03, 10.15, 7.38], "Al8": [8.3, 7.08, 6.02], "Al17": [9.03, 8.51, 3.75], "Al20": [3.81, 6.65, 8.13], "Al28": [8.04, 8.29, 9.12], "Al30": [7.96, 5.89, 2.03], "Al35": [10.13, 5.18, 7.49], "Al39": [3.88, 9.14, 6.2], "O46": [7.59, 8.33, 4.87], "O48": [0.3, 9.61, 4.34], "O49": [7.25, 5.68, 6.33], "O60": [2.74, 7.81, 8.95], "O63": [8.59, 7.07, 10.28], "O71": [0.4, 8.23, -0.38], "O72": [4.46, 7.72, 6.97], "O85": [8.43, 10.17, 3.47], "O86": [2.36, 8.71, 5.35], "O90": [9.85, 7.41, 4.98], "O91": [1.56, 6.92, 3.58], "O92": [11.19, 8.67, 1.76], "O94": [5.35, 4.1, 7.21], "O103": [8.47, 8.13, 7.41], "O104": [0.69, 7.08, 7.26], "O109": [8.96, 7.35, 2.42], "Ag111": [5.67, 7.13, 5.32]}}, {"charge": "0", "unpaired_electrons": 1, "carriers": "on or beside the defect", "formation_energy_in_r2scan_ev": 4.72, "bonds_of_the_added_Ag": "O at 2.15, Al at 2.59, Al at 2.83 Å", "atoms_with_most_spin": [{"atom": "Ag111", "spin": 0.3}, {"atom": "Al5", "spin": 0.17, "from_the_added_atom_angstrom": 2.6, "bonds": "O at 1.77, O at 1.78, O at 1.80, O at 1.85, Ag at 2.59 Å"}], "other_minima": [{"uncorrected_energy_over_this_in_hse06_ev": 0.29, "unpaired_electrons": 1}], "unpaired_electrons_tried_in_either_method": [1], "starts": {"HSE06": 3, "r²SCAN": 21}, "largest_force_ev_per_angstrom": 0.022, "relaxed_positions_of_atoms_that_moved_over_0.15_angstrom": {"Al2": [4.86, 4.01, 8.89], "Al3": [6.17, 9.52, 0.53], "Al4": [5.2, 1.0, 8.51], "Al5": [2.28, 4.37, 6.86], "Al6": [8.87, 9.94, 7.29], "Al8": [6.93, 7.43, 6.23], "Al12": [3.44, 9.21, 9.52], "Al13": [0.95, 7.54, 8.89], "Al15": [7.89, 1.51, 6.82], "Al17": [8.74, 8.3, 3.7], "Al18": [3.05, 5.93, 4.18], "Al19": [3.74, 3.52, 2.11], "Al20": [2.71, 5.62, 9.51], "Al33": [7.76, 0.46, 1.99], "Al34": [0.72, 10.19, 10.99], "Al35": [10.18, 5.33, 7.28], "Al37": [6.9, 10.18, 4.73], "Al38": [2.82, 2.76, 10.13], "Al40": [4.72, 0.84, 5.24], "Al41": [5.45, 6.73, 0.22], "Al42": [7.22, 4.42, 7.66], "Al43": [6.56, 2.48, 3.25], "O46": [7.3, 8.39, 4.76], "O47": [6.38, 8.27, 9.89], "O49": [7.13, 5.69, 6.37], "O53": [8.83, 4.98, 8.39], "O54": [5.94, 9.31, 2.26], "O55": [10.33, 4.59, 3.36], "O56": [4.52, 1.01, 6.92], "O59": [5.11, 10.16, 5.3], "O60": [2.64, 7.49, 9.27], "O61": [2.69, 4.52, 3.08], "O62": [2.95, 4.13, 0.61], "O67": [7.43, 10.72, 0.7], "O68": [2.97, 4.05, 8.55], "O69": [5.36, 3.83, 2.64], "O71": [0.44, 8.37, -0.29], "O72": [5.32, 7.94, 6.68], "O73": [1.87, 5.51, 5.53], "O74": [5.52, 2.36, 4.79], "O77": [6.6, 4.03, 9.33], "O80": [3.15, 0.91, 4.32], "O81": [6.94, 1.21, 8.29], "O85": [8.66, 10.06, 3.43], "O87": [6.23, 6.12, 1.62], "O88": [0.48, 5.9, 1.14], "O93": [3.45, 1.83, 1.62], "O95": [9.86, 11.2, 10.51], "O96": [4.44, 2.32, 9.48], "O97": [3.14, 9.57, 7.69], "O98": [0.78, 5.73, 9.14], "O100": [1.14, 11.37, 2.26], "O101": [6.75, 0.63, 3.45], "O102": [4.58, 5.72, 9.61], "O103": [8.12, 8.2, 7.31], "O108": [8.31, 9.96, 8.93], "Ag111": [3.97, 6.32, 7.07]}}, {"charge": "−1", "unpaired_electrons": 0, "carriers": "on or beside the defect", "lowest_of_the_charges_tried_at_fermi_levels": "above 4.46 eV", "formation_energy_in_r2scan_ev": 8.04, "correction_included_in_hse06_ev": -0.13, "bonds_of_the_added_Ag": "O at 2.32, O at 2.40, Al at 2.48, Al at 2.50 Å", "other_minima": [{"uncorrected_energy_over_this_in_hse06_ev": 0.16, "unpaired_electrons": 0}], "unpaired_electrons_tried_in_either_method": [0], "starts": {"HSE06": 2, "r²SCAN": 21}, "largest_force_ev_per_angstrom": 0.039, "relaxed_positions_of_atoms_that_moved_over_0.15_angstrom": {"Al5": [2.25, 4.4, 6.8], "Al6": [8.99, 10.12, 7.37], "Al8": [8.13, 7.19, 6.01], "Al10": [0.74, 8.4, 6.14], "Al12": [3.69, 9.36, 9.22], "Al17": [9.0, 8.5, 3.76], "Al20": [3.99, 6.85, 8.04], "Al28": [8.06, 8.3, 9.17], "Al30": [7.95, 5.91, 1.98], "Al31": [0.39, 5.91, 4.76], "Al34": [0.76, 10.0, 10.72], "Al35": [10.11, 5.16, 7.46], "Al39": [4.07, 9.0, 6.38], "O45": [4.59, 5.04, 4.56], "O46": [7.51, 8.34, 4.82], "O47": [6.59, 8.53, 10.07], "O48": [0.27, 9.57, 4.3], "O49": [7.26, 5.68, 6.29], "O60": [2.66, 7.79, 8.85], "O63": [8.59, 7.03, 10.29], "O65": [0.73, 3.77, 7.42], "O71": [0.36, 8.18, -0.41], "O72": [4.81, 8.5, 8.08], "O73": [1.97, 5.44, 5.44], "O82": [4.31, 8.16, 0.58], "O85": [8.43, 10.18, 3.48], "O86": [2.34, 8.69, 5.42], "O90": [9.77, 7.37, 5.02], "O91": [1.54, 6.9, 3.61], "O92": [11.27, 8.64, 1.73], "O94": [5.36, 4.11, 7.19], "O97": [3.29, 10.25, 7.42], "O99": [4.83, 10.72, 9.74], "O103": [8.39, 8.16, 7.42], "O104": [0.57, 7.01, 7.27], "O109": [8.97, 7.36, 2.4], "O110": [9.59, 5.04, 5.74], "Ag111": [5.21, 6.86, 5.86]}}]}